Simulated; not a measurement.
{"formula": "HgTcO4F", "space_group": "C2/m", "property": "Bader charges", "method": {"name": "r²SCAN+rVV10, with Bader's analysis of the density", "program": "our DFT code", "known_error": "In our tests on over 100 crystals, our DFT code's and VASP's mean charges of an element differed by 0.01 e in the median, and by about 0.3 e at most, in perchlorates, where our DFT code's match a calculation with all the electrons."}, "notes": ["Sites are numbered by element in the order of the structure's list, and are given only where an element's atoms differ by 0.05 e or more.", "A Bader charge is not an oxidation state: in a salt it's usually smaller, and in an alloy it also counts how the atoms share the space.", "Our own script averages the atoms' charges, and gives any maximum of the density on a bond between two like atoms of a non-metal or metalloid to those atoms.", "The values leave out spin–orbit coupling.", "The remaining notes are on the crystal's structure and ground state.", "The gap in r²SCAN+rVV10 is typically 20 to 30% too narrow, by our tests."], "values": {"mean_charges_e": {"Hg": 1.33, "Tc": 2.63, "O": -0.83, "F": -0.65}, "charges_of_unlike_sites_e": {"O1": -0.78, "O2": -0.92, "O3": -0.8}, "mean_basin_volumes_Å3": {"Hg": 18.8, "Tc": 11.1, "O": 16.8, "F": 16.7}}, "structure": {"cell": {"a": 9.166, "b": 7.566, "c": 7.635, "beta": 112.16}, "sites": [["Hg", "4i", 0.2014, 0, 0.1358], ["Tc", "4i", 0.3642, 0, 0.7308], ["O", "4i", 0.3345, 0, 0.4982], ["O", "4i", 0.4319, 0, 0.1353], ["O", "8j", 0.2217, 0.3167, 0.2201], ["F", "4i", 0.0131, 0, 0.8264]], "relaxed_in": "r²SCAN+rVV10", "starting_structure": "a calculated one from the Alexandria database"}, "ground_state": {"method": "r²SCAN+rVV10", "program": "our DFT code", "energy_above_hull_meV_per_atom": 48, "magnetic_order": "none"}, "notes_on_the_results": {"notes": ["The basins leave out 7% of the cell, where the density is under 0.001 electrons per bohr³."]}, "run_times": {"this_property": ["Our DFT code, r²SCAN+rVV10 single point with Bader charges (14 atoms, 192 k-points): 10 s on 16 vCPUs (AMD EPYC)."]}}